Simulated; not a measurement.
{"formula": "BaPtZnGe2", "space_group": "I-4m2", "property": "electric field gradients and quadrupole couplings", "method": {"name": "r²SCAN", "program": "dft", "known_error": "These runs use's own PAW data, which differ from the ground state's."}, "notes": ["The gradients are for atoms at rest. Vzz is the tensor's principal value of largest size. A coupling is the size of eQVzz/h, for the isotope's tabulated quadrupole moment Q (Stone, IAEA, INDC(NDS)-0833, 2021).", "Spin–orbit coupling is left out, which can move the gradients at and beside Pt. In our tests it moved some heavy elements' by next to nothing, and Bi's in Bi₂Se₃ by over half.", "We haven't compared a gradient at Pt with measurement, so the known error doesn't cover it."], "caution": "Some of these results are doubtful; see the notes after them.", "structure": {"cell": {"a": 4.412, "c": 11.049}, "sites": [["Ba", "2a", 0, 0, 0], ["Pt", "2c", 0, 0.5, 0.25], ["Zn", "2d", 0, 0.5, 0.75], ["Ge", "4e", 0, 0, 0.3675]], "relaxed_in": "r²SCAN", "starting_structure": "a calculated one from the Alexandria database"}, "values": {"sites": {"Ba": {"Vzz_1e21_V_per_m2": -2.12, "asymmetry": 0.0, "isotope": "137Ba", "quadrupole_coupling_size_MHz": 12.1, "highest_NQR_line_MHz": 6.04}, "Pt": {"Vzz_1e21_V_per_m2": 0.97, "asymmetry": 0.0, "Vzz_axis": "along c"}, "Zn": {"Vzz_1e21_V_per_m2": -0.61, "asymmetry": 0.0, "isotope": "67Zn", "quadrupole_coupling_size_MHz": 1.79, "highest_NQR_line_MHz": 0.536}, "Ge": {"Vzz_1e21_V_per_m2": 8.28, "asymmetry": 0.2, "isotope": "73Ge", "quadrupole_coupling_size_MHz": 39.2, "highest_NQR_line_MHz": 6.52}}}, "ground_state": {"method": "r²SCAN", "program": "dft", "energy_above_hull_meV_per_atom": 81, "magnetic_order": "none"}, "notes_on_the_results": {"notes": ["At Pt, a coarser mesh of k-points changes the gradient by 7%.", "By Löwdin's projections in the DFT code, Pt's d orbitals hold 9.06 electrons, and dxy + dx²−y² − (dxz + dyz)/2 − dz² is +0.05, with z along the axis of Vzz. These counts move charge from anions to cations, so they compare only between sites with like neighbours, and to about 0.03 electron. A positive imbalance makes Vzz more positive, but uneven p orbitals, which aren't counted, often outweigh it.", "The gradient at Pt is what is left of large parts that cancel.", "At Ba, Zn and Ge, a coarser mesh of k-points may change the gradient by up to a quarter, or by 0.04 × 10²¹ V/m² where it is small."]}, "run_times": {"this_property": ["r²SCAN single point with electric field gradients (5 atoms, 4,000 k-points): 2.5 min on 4 vCPUs (Intel Xeon).", "r²SCAN single point with electric field gradients on a coarser k-mesh as a check (5 atoms, 1,600 k-points): 32 s on 4 vCPUs (Intel Xeon).", "r²SCAN single point (5 atoms, 864 k-points): 24 s on 4 vCPUs (AMD EPYC).", "Together these used 14 vCPU-minutes."]}}